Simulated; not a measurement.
{"formula": "AgHg2BS4", "space_group": "Pmn2_1", "property": "point defect", "of": {"defect": "B vacancy"}, "method": {"name": "r²SCAN supercell at one k-point, searched from several starting structures in PBEsol, corrected for its size, and set against HSE06's band edges", "program": "VASP 6.6.1, with our DFT code for the band edges and the permittivity, and pydefect 0.10.1 for the correction"}, "notes": ["Charges from +1 to −3 were calculated, in a supercell of 64 atoms whose images lie 12.1 Å apart. There, at one mean-value k-point, away from Γ, VASP relaxed 35 defect structures with PBEsol, and then, with r²SCAN, the best at each charge that the defect held. A relaxation stops, often at its first step in the second functional, once it is predicted to gain under 4 meV more in the first or 8 meV in the second, and that gain is counted. One that runs out of steps may have up to 50 meV left. The size correction (after Kumagai and Oba) uses a static permittivity of 14 to 23 by axis.", "At a charge of −1 or above, the vacancy's holes can bond the anions around it in many ways. So further starting structures brought those anions together, or moved one towards the empty site. The most promising new structures, if any, were also relaxed in r²SCAN, and count where it finds them clearly lower. A still lower one isn't ruled out.", "The remaining notes are on the crystal's structure and ground state.", "r²SCAN puts Cu's and Ag's filled d levels too high, so such a compound's gap is typically 0.6 to 1.1 eV too narrow, and can close."], "caution": "Some of these results are doubtful; see the notes after them.", "structure": {"cell": {"a": 7.796, "b": 6.621, "c": 6.456}, "sites": [["Ag", "2a", 0, 0.148, 0], ["Hg", "4b", 0.2432, 0.2992, 0.4694], ["B", "2a", 0, 0.8108, 0.4944], ["S", "2a", 0, 0.0816, 0.6084], ["S", "2a", 0, 0.8099, 0.1947], ["S", "4b", 0.2088, 0.6784, 0.5848]], "relaxed_in": "r²SCAN", "starting_structure": "a calculated one from the Alexandria database"}, "values": {"host_band_gap_eV": 1.64, "stable_charges": [1, -1, -3], "further_charges_may_be_stable": true, "transition_levels": [{"charges": "+1/-1", "above_valence_band_eV": 0.98, "below_conduction_band_eV": 0.66}, {"charges": "-1/-3", "above_valence_band_eV": 1.32, "below_conduction_band_eV": 0.32}], "formation_energy_with_fermi_level_at_valence_band_top_eV": {"+1": 0.91, "-1": 2.87, "-2": 4.88, "-3": 5.51}, "formation_energy_with_fermi_level_in_mid_gap_eV": 1.73, "growth_for_these_energies": {"favours_the_defect": "most", "chemical_potentials_from_elements_at_0_K_eV": {"B": -1.01}, "in_equilibrium_with": ["the phases into which the crystal would decompose, in its place", "solid AgBS₂ (structure by analogy)", "solid BS₂", "solid Ag₃BS₃ (structure by analogy)"]}, "opposite_growth": {"chemical_potentials_from_elements_at_0_K_eV": {"B": -0.54}, "in_equilibrium_with": ["the phases into which the crystal would decompose, in its place", "elemental Ag", "solid AgBS₂ (structure by analogy)", "solid B₂S₃ from our own calculations"], "adds_to_formation_energy_eV": 0.47}}, "ground_state": {"method": "r²SCAN", "program": "our DFT code", "energy_above_hull_meV_per_atom": 29, "magnetic_order": "none"}, "notes_on_the_results": {"notes": ["Aligned by the mean electrostatic potential, HSE06's valence-band top lies 0.43 eV below r²SCAN's, and its conduction-band bottom 0.23 eV above r²SCAN's, whose gap is 0.98 eV with the supercell's settings. These values leave out spin–orbit coupling, which narrows the ground state's gap by 0.02 eV. Unless it is said below, a deep level stays put while those edges move, so its depth changes by that edge's shift.", "The level (+1/−1) takes more than one electron at once (negative U), and there the charge 0 lies 0.11 eV higher with its electron self-trapped (and its self-interaction taken out). The level (−1/−3) takes more than one electron at once (negative U), and there the charge −2 lies 0.68 eV higher.", "At a charge of −3, its 4 nearest S (at first 1.94 Å away) move by up to 0.3 Å outwards. At a charge of −1, one S atom nearby moves 1.5 Å towards the site, and then has 2 S at 2.08 Å. At a charge of +1, one S atom nearby moves 1.9 Å, into the empty site, and then has 3 S at 2.06 Å.", "These energies put the crystal 29 meV per atom above its competing phases of other formulas, which is within the functional's error, so it is taken as level with them, which narrows the chemical potentials' range or fixes them.", "The following capture's numbers are only for information, and aren't settled, since one of its two states is never stable. At a charge of 0 the defect can capture a hole from the valence-band top, which frees 1.09 eV. The atoms then move, by 10.8 amu^½ Å in mass-weighted distance, and give 0.63 eV to phonons, so the emission peaks at 0.46 eV. Of that relaxation, 0.09 eV is the correction for the cell's size, mostly for the ions' polarisation beyond it. The motion and its forces are only those within the cell. By the forces that set off that motion, the phonons' mean energy is 14 meV, and so the Huang–Rhys factor is 44. That makes the band 0.22 eV wide at half its height in the cold, and 0.43 eV at 300 K. The two states' parabolas cross 0.09 eV up, which is the classical barrier to capture without light. Any error in HSE06's gap passes into these energies. This capture is at the level (+1/0), 1.09 eV above the valence-band top and 0.55 eV below the conduction-band bottom. That isn't among the levels above, since the state at a charge of 0 misses being stable by 0.11 eV where it comes nearest. In that state the electron traps itself. 24% of its orbital is on one S, with 33% in all on three more S nearby. The first S's 2 bonds to Hg, of 3.52 Å, change by between −0.19 and +0.13 Å, and its 4 bonds to Ag, of 3.90 Å, change by between −0.23 and +0.59 Å. The S moves 0.49 Å relative to those neighbours. Another bond of 2.07 Å, between two S, lengthens by 0.70 Å.", "With the Fermi level at the valence-band top, S on B's site and a distant vacancy of S together cost 1.0 eV less, so there this vacancy may turn into such a pair.", "With the Fermi level at the valence-band top, the formation energy is 2.00 eV at a charge of 0. By these runs that charge is never stable.", "At a charge of +1 it has in effect become S on B's site beside a vacancy of S. No barrier to that change was calculated, so a plain vacancy may persist, with other levels. Only the nearest neighbours are listed, so longer bonds may be left out."], "on_the_method": {"known_error": "This sort of defect wasn't checked systematically, but donors' levels deeper than 0.1 eV were 0.4 eV from measured ones on average, and anion vacancies' 0.6 eV; formation energies were 0.5 eV off for Schottky and Frenkel pairs, nearly all in halides, and a like calculation of neutral oxygen vacancies was 0.8 eV off."}}, "run_times": {"this_property": ["Our DFT code, r²SCAN single point (16 atoms, 36 k-points): 16 s on 4 vCPUs (Intel Xeon 6975P-C).", "Our DFT code, HSE06 single point with band energies (16 atoms, 54 k-points, bands at 2 k-points): 3.2 min on 16 vCPUs (AMD EPYC).", "Our DFT code, r²SCAN single point with band energies (16 atoms, 64 k-points, bands at 4 k-points): 21 s on 4 vCPUs (AMD EPYC).", "Our DFT code, r²SCAN DFPT Γ-point phonons, permittivity and Born charges with their ground state (16 atoms, 72 k-points, 294-point k-mesh for the density and further k-points of its own for the field's response): 2.9 min on 16 vCPUs (AMD EPYC).", "Our DFT code, r²SCAN DFPT Γ-point phonons with their ground state (16 atoms, 256 k-points): 3.3 min on 16 vCPUs (AMD EPYC).", "pydefect, finite-size charge corrections, 43 runs: 2 to 4 s each on 4 vCPUs, summing to 1.8 min.", "Its runs, timed or not, include those on the perfect crystal, and any on an element, but not those behind its hull of competing phases."]}}